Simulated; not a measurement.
{"formula": "BiAuO2", "space_group": "P6_3/mmc", "property": "band gap", "method": {"name": "HSE06, without phonons or spin–orbit coupling, but for the values that name the coupling", "program": "dft", "known_error": "In our tests on 56 compounds of Tl, Pb or Bi, HSE06 without spin–orbit coupling missed the measured gap by 0.5 eV on average, and was usually too wide."}, "notes": ["The change that spin–orbit coupling makes to the gap is from HSE06 made self-consistent with it.", "In our tests on 16 gaps under 4 eV, HSE06 with the coupling was 0.2 eV narrower than measured on average, and it can be 1 eV narrower in an ionic crystal."], "caution": "The crystal's structure or ground state is in some doubt; see the notes after the results.", "values": {"band_gap_eV": 1.44, "gap_type": "indirect", "valence_top_at": "K", "conduction_bottom_at": "Γ", "least_direct_gap_eV": 2.6, "least_direct_gap_at": "M", "band_gap_with_spin_orbit_eV": 0.99, "least_direct_gap_with_spin_orbit_eV": 2.22}, "structure": {"cell": {"a": 3.736, "c": 12.194}, "sites": [["Bi", "2a", 0, 0, 0], ["Au", "2c", "1/3", "2/3", 0.25], ["O", "4f", "1/3", "2/3", 0.085]], "relaxed_in": "r²SCAN", "starting_structure": "a calculated one from the Alexandria database"}, "ground_state": {"method": "r²SCAN", "program": "dft", "energy_above_hull_meV_per_atom": 140, "band_gap_eV": 0.71, "band_gap_with_spin_orbit_eV": 0.31, "magnetic_order": "none"}, "notes_on_the_results": {"notes": ["The remaining notes are on the crystal's structure and ground state.", "Another structure of this formula, one from the Materials Project in space group P2_1/m, lies 92 meV per atom below the crystal."]}, "run_times": {"this_property": ["HSE06 single point with band energies, 2 runs (8 atoms): 13 s (50 k-points, bands at 2 k-points) and 35 s (147 k-points, bands at 5 k-points) on 16 vCPUs.", "HSE06+SOC single point with band energies (8 atoms, 50 k-points, bands at 2 k-points): 56 s on 16 vCPUs (AMD EPYC).", "Together these used 28 vCPU-minutes."]}}